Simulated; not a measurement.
{"formula": "AgMg2InS4", "space_group": "I-42m", "property": "Raman spectrum", "method": {"name": "harmonic modes at Γ, from force constants, Born charges and Raman tensors by perturbation theory in r²SCAN, with Placzek's formula for a powder's areas at 532 nm and 300 K, off resonance", "program": "The DFT code, with our own scripts for the modes, their symmetries and their areas", "known_error": "In our tests on 40 insulators, half of 110 measured Raman lines were met within 1.4%, and nine in ten within 7%; the line of largest area was the one that is measured strongest in 8 of 10 crystals (whose spectra we took from memory), and no efficiency was set against a measured one."}, "notes": ["Strongest means of largest area. Widths aren't calculated, and a narrow line may stand taller.", "Stability away from Γ wasn't calculated.", "The remaining notes are on the crystal's structure and ground state.", "r²SCAN puts Cu's and Ag's filled d levels too high, so such a compound's gap is typically 0.6 to 1.1 eV too narrow, and can close."], "caution": "Some of these results are doubtful; see the notes after them.", "structure": {"cell": {"a": 5.797, "c": 11.238}, "sites": [["Ag", "2a", 0, 0, 0], ["Mg", "4d", 0, 0.5, 0.25], ["In", "2b", 0, 0, 0.5], ["S", "8i", 0.2429, 0.2429, 0.3698]], "relaxed_in": "r²SCAN", "starting_structure": "a calculated one from the Alexandria database"}, "values": {"lines_allowed_by_symmetry": 14, "strongest_line_cm-1": 316, "strongest_line_percent_of_area": 29, "strongest_line_efficiency_1e-9_per_cm_per_sr": 610, "total_efficiency_1e-9_per_cm_per_sr": 2100, "lines": [{"frequency_cm-1": 58, "symmetry": "B2", "area_percent_of_strongest": 10, "kinetic_energy_and_motion": "Ag 61%, In 29%"}, {"frequency_cm-1": 61, "symmetry": "E", "area_percent_of_strongest": 34, "kinetic_energy_and_motion": "Ag 58%, S 23%, Mg 15%"}, {"frequency_cm-1": 110, "symmetry": "E", "area_percent_of_strongest": 30, "kinetic_energy_and_motion": "In 48%, S 27%, Mg 22%"}, {"frequency_cm-1": 143, "symmetry": "B1", "area_percent_of_strongest": 1, "kinetic_energy_and_motion": "Mg 60%, S 40%"}, {"frequency_cm-1": 182, "symmetry": "B2", "area_percent_of_strongest": 37, "kinetic_energy_and_motion": "S 54%, In 26%"}, {"frequency_cm-1": 194, "symmetry": "E", "area_percent_of_strongest": 13, "kinetic_energy_and_motion": "S 68%, Mg 20%"}, {"frequency_cm-1": 248, "symmetry": "A1", "area_percent_of_strongest": 89, "kinetic_energy_and_motion": "S 100%"}, {"frequency_cm-1": 288, "symmetry": "E", "area_percent_of_strongest": 3, "kinetic_energy_and_motion": "S 54%, Mg 29%, In 17%; stretches In–S"}, {"frequency_cm-1": 301, "symmetry": "B2", "area_percent_of_strongest": 16, "kinetic_energy_and_motion": "S 44%, Mg 44%"}, {"frequency_cm-1": 316, "symmetry": "A1", "area_percent_of_strongest": 100, "kinetic_energy_and_motion": "S 100%; stretches In–S"}, {"frequency_cm-1": 329, "symmetry": "E", "area_percent_of_strongest": 7, "kinetic_energy_and_motion": "Mg 50%, S 47%; stretches Mg–S"}, {"frequency_cm-1": 331, "symmetry": "B2", "area_percent_of_strongest": 2, "kinetic_energy_and_motion": "S 62%, Mg 33%; stretches In–S and Mg–S"}, {"frequency_cm-1": 334, "symmetry": "B1", "area_percent_of_strongest": "<1", "kinetic_energy_and_motion": "S 60%, Mg 40%; stretches Mg–S"}, {"frequency_cm-1": 344, "symmetry": "E", "area_percent_of_strongest": 1, "kinetic_energy_and_motion": "Mg 51%, S 49%; stretches Mg–S"}], "optical_modes_by_where_symmetry_allows_them": {"Raman": "2A1 + 2B1", "Raman and infrared": "4B2 + 6E", "neither Raman nor infrared": "A2"}, "mean_electronic_permittivity": 4.82}, "ground_state": {"method": "r²SCAN", "program": "dft", "energy_above_hull_meV_per_atom": 15, "magnetic_order": "none"}, "notes_on_the_results": {"notes": ["The line at 248 cm⁻¹ is 89% as strong as the strongest, so a small error could make them change places.", "With a least direct gap of only 2.22 eV in r²SCAN, the Raman strengths are rough, and in our test a gap of 1.2 eV gave ZnO the wrong strongest line. They grow fast as a gap narrows, so any error in the gap shows in them, and a laser of 2.33 eV that is near the real gap, or above it, gives other strengths, by resonance.", "Polar modes are given at their transverse frequencies, with only the Raman area that is scattered within about 15 cm⁻¹ of those. Their longitudinal and oblique waves scatter at other frequencies, up to 391 cm⁻¹, and are left out of the lines, the total and the shares."]}, "run_times": {"this_property": ["r²SCAN DFPT Γ-point phonons, permittivity and Born charges with their ground state (8 atoms, 75 k-points, 75-point k-mesh for the density and further k-points of its own for the field's response): 19 s on 16 vCPUs (AMD EPYC).", "r²SCAN DFPT Raman tensors and χ⁽²⁾ with their ground state (8 atoms, 4×4×4 k-mesh, 6×6×6 k-mesh for the density and further k-points of its own for the field's response): 49 s on 16 vCPUs (AMD EPYC).", "Together these used 18 vCPU-minutes."]}}